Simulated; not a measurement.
{"material": "amorphous SiO₂/largely crystalline HfO₂ with an oxide layer of 75% Tm and 25% Po", "family": "dipole layers between amorphous silica and largely crystalline hafnia", "design": {"dopant": "Po", "codopant": "Tm", "share": 75}, "added_cations_1e14_per_cm2": {"Po": 1.81, "Tm": 5.44}, "method": "Learned potentials made this structure. NEP89 quenched the two films, and PET-MAD relaxed them, and then, with every mass set to 25 u, melted the middle of the stack at 5000 K, held it at 3200 K for 4.5 ps, cooled it to 1400 K in 9 ps and then to 100 K, and relaxed it. r²SCAN in our DFT code at 500 eV (PAW, Γ point, dipole correction) then relaxed it for up to 12 steps, towards 0.12 eV/Å. Atoms tagged 0 stayed where the potentials put them, and those tagged 2 moved as one body. The undoped stacks' and crystalline oxides' values were calculated beforehand in our DFT code, with the same PAW files. A threshold shift is the vacuum step of a blank, which is the same stack with a layer of HfO₂, less this stack's. The learned potential is poor for open 4f shells, so it melted Lu in place of Tm, and only the DFT relaxation tells the two apart. There Tm is trivalent, with its 4f electrons held in the core, so their levels are left out of the gap.", "check_against_measurements": "This method missed its check: for six elements, differences between mean shifts were 0.32 V off, where 0.25 was allowed and predicting no change gives 0.44. That supports a large change's direction, and not its size. The other quantities are unchecked. No measured shift was compared for Po. No measured shift was compared for Tm.", "limits": "There is no silicon channel, gate metal or fixed charge, and the layer was put at the interface by hand. The potentials have no explicit long-range electrostatics. PET-MAD's energies favour large dipoles more than r²SCAN's do, so it probably exaggerates differences between layers. The slab's free faces can set its gap. The melt's height is fixed by an assumed volume for each oxide, which the added thickness mostly repeats.", "note": "This is one small glass. Its step scatters from glass to glass by 0.6 to 1.2 V, depending on the layer, so only the mean of many is a prediction. A state's shares are as our DFT code divides it among the atoms, and another division would give other shares.", "caution": "Some of these results are doubtful; see the notes after them.", "zero_of_the_shifts": "The blank only adds HfO₂ to HfO₂, which should shift nothing, yet its vacuum step lies 0.26 ± 0.05 V from that of the stack with no layer, for an unknown cause. So the zero of these shifts is unsure by about that much, and those from the blank were mostly more negative than the measured ones.", "threshold_shift_of_all_cells_V": {"mean": -0.529, "standard_error": 0.073, "cells": 125, "mean_from_the_stack_with_no_layer": -0.262}, "r2SCAN": {"vacuum_step_hafnia_less_silica_eV": 0.046, "slab_gap_eV": 2.436, "highest_filled_state_shares": {"O": 0.96, "Si": 0.0, "Hf": 0.04, "Tm": 0.0, "Po": 0.0}, "lowest_empty_state_shares": {"O": 0.45, "Si": 0.02, "Hf": 0.0, "Tm": 0.01, "Po": 0.51}, "threshold_shift_V": -0.794, "largest_force_left_eV_per_angstrom": 1.274, "dopants": {"Po": {"effective_coordination_number": 3.38, "oxygen_bond_angstrom": 2.063, "share_of_its_oxygens_on_Si": 0.75, "share_of_its_oxygens_on_Hf": 0.0}, "Tm": {"effective_coordination_number": 5.54, "oxygen_bond_angstrom": 2.25, "share_of_its_oxygens_on_Si": 0.23, "share_of_its_oxygens_on_Hf": 0.69}}, "Si_O_Si_bridges": 43, "oxygens_on_one_Si": 10, "O_O_bonds": 0}, "structure_from_the_learned_potentials": {"cell_angstrom": [10.5, 10.5, 29.0], "elements": "O Si Si O Si Si O O O O O O O O Si Si O Si O O Si O Si O O O O O O O O O Si Si Si Si O Si O O O O O O O O O Si Si Si O O Si O Si Si Si O O Si O Si O O O O O O O O Si O O O O Hf O Hf Hf O O Hf O O Hf O O O O O O O O O Hf O O O O Hf Hf O Hf Hf Hf O O Hf O Hf O O Hf Hf Hf O Hf O Hf Hf O Hf O O O O O O O O O O O O Hf O O Hf O O Hf Hf O O O Tm O Po O O Tm O O O Tm O Tm O Tm O O O Tm Po O", "tags": "001111010100100111101010100001111000001110011111100001000101111000001001212112212111211222221112121212211222212222211212111111122121111222211212111111111111111111111", "positions_angstrom": [[3.792, 8.636, 7.653], [7.759, 6.128, 5.92], [9.362, 1.042, 9.294], [4.258, 4.794, 14.785], [10.423, 8.759, 8.874], [0.305, 8.901, 11.867], [2.529, 9.743, 5.724], [3.962, 5.284, 9.843], [0.84, 8.974, 7.527], [9.684, 7.324, 8.981], [9.82, 1.981, 8.055], [0.315, 0.647, 6.035], [0.71, 8.854, 10.301], [5.934, 2.507, 5.629], [5.158, 8.145, 8.394], [4.729, 9.808, 10.713], [7.972, 3.557, 11.901], [3.211, 1.068, 9.063], [3.716, 1.292, 12.496], [5.305, 6.587, 8.012], [0.29, 1.34, 12.035], [7.894, 6.068, 7.531], [4.514, 5.141, 11.364], [7.062, 10.428, 5.584], [6.332, 3.141, 9.751], [6.581, 5.103, 5.472], [7.075, 1.338, 7.782], [5.059, 8.904, 5.346], [7.426, 7.683, 5.511], [5.143, 8.413, 9.971], [3.075, 7.2, 14.9], [5.829, 0.468, 10.331], [7.26, 4.199, 10.586], [0.003, 4.905, 6.059], [1.467, 10.311, 6.808], [2.9, 5.617, 5.853], [6.392, 8.9, 7.651], [5.436, 4.038, 5.937], [3.858, 3.77, 11.936], [10.185, 6.095, 15.373], [7.964, 1.327, 10.026], [0.161, 3.307, 5.905], [8.515, 2.015, 5.733], [6.14, 5.215, 11.226], [9.197, 8.806, 12.144], [10.494, 1.21, 10.462], [2.802, 2.262, 10.083], [8.521, 2.935, 13.295], [6.244, 1.592, 9.153], [7.073, 1.446, 6.163], [10.377, 5.223, 7.658], [4.625, 1.343, 8.361], [3.629, 8.592, 6.017], [8.475, 4.984, 9.755], [6.535, 8.962, 6.012], [9.963, 1.967, 6.435], [4.356, 5.309, 8.276], [1.408, 2.479, 12.277], [9.2, 5.596, 5.338], [2.962, 2.444, 11.692], [3.314, 10.256, 10.093], [3.352, 5.856, 13.973], [9.352, 9.972, 8.839], [1.372, 5.433, 5.385], [4.016, 4.548, 5.266], [2.956, 5.472, 7.478], [5.168, 4.098, 7.552], [2.117, 0.875, 7.882], [9.379, 1.563, 12.848], [3.246, 7.139, 5.445], [9.157, 5.873, 8.51], [5.242, 9.577, 12.244], [4.308, 7.549, 23.734], [0.491, 8.615, 15.351], [0.811, 10.363, 23.689], [6.045, 2.786, 19.51], [3.13, 5.552, 17.139], [0.81, 3.743, 22.2], [4.311, 8.995, 22.212], [9.882, 10.42, 18.742], [6.062, 5.158, 21.718], [2.466, 8.746, 19.222], [7.798, 9.085, 20.084], [4.719, 1.247, 19.672], [4.309, 3.742, 22.202], [8.57, 4.611, 17.264], [4.066, 10.02, 14.967], [6.062, 10.408, 21.728], [0.809, 5.109, 23.674], [7.808, 10.363, 23.689], [7.812, 5.11, 23.675], [2.56, 5.157, 21.719], [2.422, 0.36, 18.61], [9.583, 2.537, 18.363], [2.859, 1.964, 19.692], [7.807, 2.305, 23.73], [8.785, 6.458, 19.131], [7.807, 7.55, 23.733], [6.258, 7.634, 15.76], [6.059, 6.405, 23.304], [3.571, 0.355, 16.737], [4.308, 2.303, 23.733], [0.81, 8.997, 22.215], [9.573, 4.552, 18.993], [4.416, 3.947, 16.61], [2.56, 2.628, 21.917], [9.56, 7.882, 21.923], [7.81, 8.996, 22.213], [9.558, 10.409, 21.733], [5.968, 9.785, 19.341], [6.059, 7.882, 21.922], [2.559, 10.409, 21.73], [9.559, 6.404, 23.305], [9.558, 1.162, 23.314], [2.559, 6.405, 23.304], [3.275, 8.706, 17.275], [9.493, 8.342, 19.237], [0.81, 2.305, 23.729], [9.127, 1.321, 19.832], [6.059, 1.158, 23.311], [2.966, 6.85, 19.339], [10.455, 9.99, 16.703], [9.66, 3.891, 13.932], [4.213, 3.739, 20.077], [8.647, 8.515, 17.256], [5.665, 5.442, 17.261], [6.142, 2.938, 17.548], [9.559, 2.63, 21.919], [4.314, 10.361, 23.686], [7.25, 1.075, 19.403], [4.311, 5.109, 23.675], [5.617, 10.41, 17.374], [0.707, 8.351, 17.895], [3.028, 3.09, 18.014], [4.689, 7.224, 16.917], [9.56, 5.157, 21.717], [6.058, 2.63, 21.918], [7.808, 3.744, 22.2], [2.56, 7.883, 21.922], [1.09, 3.534, 20.041], [2.483, 4.99, 19.135], [2.56, 1.16, 23.312], [7.892, 3.544, 20.088], [0.81, 7.549, 23.733], [8.816, 0.571, 16.2], [1.314, 6.842, 16.542], [4.257, 9.141, 20.116], [10.467, 5.772, 13.475], [5.941, 7.944, 18.329], [0.729, 5.449, 18.255], [7.58, 6.53, 17.293], [1.136, 7.836, 12.743], [4.306, 2.031, 15.752], [0.861, 10.354, 12.535], [8.097, 2.626, 16.576], [1.671, 0.318, 15.938], [7.138, 9.569, 16.081], [7.028, 10.349, 13.988], [2.143, 9.245, 14.284], [7.409, 2.627, 14.419], [3.998, 6.211, 12.495], [1.864, 5.131, 13.782], [5.085, 1.068, 14.003], [7.445, 10.073, 12.031], [0.736, 8.752, 20.233]]}, "structure_after_r2SCAN": {"cell_angstrom": [10.5, 10.5, 29.0], "elements": "O Si Si O Si Si O O O O O O O O Si Si O Si O O Si O Si O O O O O O O O O Si Si Si Si O Si O O O O O O O O O Si Si Si O O Si O Si Si Si O O Si O Si O O O O O O O O Si O O O O Hf O Hf Hf O O Hf O O Hf O O O O O O O O O Hf O O O O Hf Hf O Hf Hf Hf O O Hf O Hf O O Hf Hf Hf O Hf O Hf Hf O Hf O O O O O O O O O O O O Hf O O Hf O O Hf Hf O O O Tm O Po O O Tm O O O Tm O Tm O Tm O O O Tm Po O", "tags": "001111010100100111101010100001111000001110011111100001000101111000001001212112212111211222221112121212211222212222211212111111122121111222211212111111111111111111111", "positions_angstrom": [[3.792, 8.636, 7.653], [7.759, 6.128, 5.92], [9.61, 1.067, 9.391], [5.253, 5.534, 14.317], [10.5, 8.758, 8.902], [0.737, 9.175, 11.831], [2.529, 9.743, 5.724], [3.949, 5.256, 9.811], [0.84, 8.974, 7.527], [9.69, 7.345, 8.981], [9.82, 1.981, 8.055], [0.315, 0.647, 6.035], [0.898, 8.923, 10.214], [5.934, 2.507, 5.629], [5.158, 8.145, 8.394], [4.766, 9.805, 10.712], [7.963, 3.556, 11.905], [3.2, 1.103, 9.075], [4.111, 1.544, 12.469], [5.305, 6.587, 8.012], [0.694, 1.627, 11.921], [7.894, 6.068, 7.531], [4.73, 5.326, 11.236], [7.062, 10.428, 5.584], [6.501, 3.012, 9.76], [6.581, 5.103, 5.472], [7.075, 1.338, 7.782], [5.059, 8.904, 5.346], [7.426, 7.683, 5.511], [5.146, 8.404, 9.948], [4.155, 8.017, 14.525], [5.958, 0.413, 10.212], [7.397, 4.162, 10.533], [0.003, 4.905, 6.059], [1.467, 10.311, 6.808], [2.9, 5.617, 5.853], [6.392, 8.9, 7.651], [5.436, 4.038, 5.937], [4.301, 3.913, 11.944], [10.687, 7.048, 15.084], [8.332, 1.189, 10.359], [0.161, 3.307, 5.905], [8.515, 2.015, 5.733], [6.327, 5.336, 10.925], [9.632, 9.241, 12.166], [10.876, 1.453, 10.329], [3.064, 2.389, 10.057], [8.934, 3.231, 13.238], [6.094, 1.586, 9.044], [7.073, 1.446, 6.163], [10.377, 5.223, 7.658], [4.625, 1.343, 8.361], [3.629, 8.592, 6.017], [8.616, 4.895, 9.707], [6.535, 8.962, 6.012], [9.963, 1.967, 6.435], [4.356, 5.309, 8.276], [1.777, 2.806, 12.197], [9.2, 5.596, 5.338], [3.304, 2.644, 11.656], [3.362, 10.326, 10.084], [4.125, 6.549, 13.8], [9.466, 10.007, 8.917], [1.372, 5.433, 5.385], [4.016, 4.548, 5.266], [2.956, 5.472, 7.478], [5.168, 4.098, 7.552], [2.117, 0.875, 7.882], [9.873, 1.987, 12.73], [3.246, 7.139, 5.445], [9.157, 5.873, 8.51], [5.062, 9.53, 12.201], [5.406, 8.594, 23.259], [1.658, 9.408, 14.842], [1.909, 11.408, 23.214], [7.099, 3.82, 19.132], [4.238, 6.502, 16.714], [1.908, 4.789, 21.724], [5.409, 10.04, 21.737], [10.984, 11.276, 18.123], [7.16, 6.204, 21.242], [3.556, 9.655, 18.752], [8.996, 10.253, 19.562], [5.782, 2.255, 19.313], [5.407, 4.788, 21.726], [9.638, 5.332, 16.869], [5.274, 10.963, 14.69], [7.16, 11.454, 21.252], [1.907, 6.154, 23.199], [8.906, 11.408, 23.213], [8.91, 6.155, 23.199], [3.658, 6.202, 21.243], [3.5, 1.32, 18.239], [10.674, 3.373, 18.109], [3.922, 2.933, 19.307], [8.905, 3.35, 23.255], [9.863, 7.363, 18.516], [8.905, 8.595, 23.257], [7.332, 8.568, 15.086], [7.157, 7.45, 22.829], [4.56, 1.325, 16.408], [5.406, 3.348, 23.257], [1.908, 10.042, 21.739], [10.657, 5.406, 18.593], [5.445, 4.869, 16.246], [3.659, 3.674, 21.442], [10.658, 8.927, 21.447], [8.908, 10.041, 21.738], [10.657, 11.454, 21.257], [7.044, 10.839, 18.852], [7.157, 8.927, 21.446], [3.657, 11.455, 21.254], [10.657, 7.449, 22.829], [10.656, 2.207, 22.838], [3.657, 7.45, 22.829], [4.39, 9.672, 16.836], [10.594, 9.212, 18.676], [1.908, 3.35, 23.254], [10.17, 1.956, 19.367], [7.157, 2.203, 22.836], [4.095, 7.796, 18.881], [11.515, 10.777, 16.128], [9.837, 4.476, 13.783], [5.29, 4.776, 19.61], [9.755, 9.389, 16.67], [6.812, 6.464, 16.631], [7.068, 3.962, 17.171], [10.657, 3.675, 21.443], [5.412, 11.406, 23.211], [8.324, 2.143, 18.721], [5.409, 6.154, 23.199], [6.646, 11.555, 16.951], [1.802, 9.201, 17.4], [4.061, 4.041, 17.616], [5.83, 8.202, 16.373], [10.658, 6.202, 21.241], [7.156, 3.675, 21.443], [8.906, 4.789, 21.724], [3.658, 8.928, 21.447], [2.175, 4.546, 19.61], [3.551, 5.95, 18.703], [3.658, 2.205, 22.837], [8.895, 4.656, 19.628], [1.908, 8.594, 23.258], [9.851, 1.378, 15.659], [2.281, 7.634, 16.033], [5.37, 10.112, 19.618], [11.19, 6.238, 13.392], [7.166, 9.126, 17.614], [1.792, 6.355, 17.777], [8.835, 7.329, 16.55], [1.494, 7.989, 12.554], [5.124, 3.009, 15.338], [1.361, 10.654, 12.289], [9.066, 3.334, 16.433], [2.746, 1.163, 15.486], [8.064, 10.49, 15.66], [7.616, 11.098, 13.213], [3.45, 10.121, 13.871], [7.876, 2.932, 14.424], [4.227, 6.529, 12.146], [2.587, 5.956, 14.2], [5.911, 2.124, 13.636], [7.752, 10.005, 11.619], [1.795, 9.736, 19.738]]}, "notes_on_the_results": {"known_limit": "Where our DFT code holds a lanthanide's 4f shell in the core, it uses pslibrary's PAW files with an added f projector. That projector was set by agreement with VASP, so a repeat in VASP isn't wholly independent. "}, "run_times": ["melt and quench of 2 cells with the learned potential PET-MAD, 64 runs (165 atoms): 2,279 to 7,648 s each on 4 vCPUs (AMD EPYC, Intel Xeon).", "r²SCAN relaxation in our DFT code, 127 runs (165 atoms): 363 to 1,879 s each on 16 vCPUs (AMD EPYC, Intel Xeon).", "HSE06 single point in our DFT code, 4 runs (165 atoms): 775 to 1,304 s each on 16 vCPUs (AMD EPYC, Intel Xeon)."]}